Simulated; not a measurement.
{"formula": "YAgOTe", "space_group": "P4/nmm", "property": "refractive index and optical absorption", "method": {"name": "r²SCAN by independent particles, moved to HSE06's gap, without excitons, local fields, phonons or spin–orbit coupling", "program": "dft", "known_error": "In our tests on 54 crystals with direct gaps over 1.2 eV, it missed the refractive index measured below the gap by 3% on average, while Abbe numbers were about a quarter too high, and absorption near the edge was often only half the measured."}, "notes": ["If p, d or f levels of Te form a band edge, spin–orbit coupling mixes them, which can shrink the spread between polarisations.", "The onsets share the error of HSE06's gap. In our tests on 80 compounds of Cu or Ag, HSE06 missed the measured gap by 0.35 eV on average, and was usually too narrow.", "The remaining notes are on the crystal's structure and ground state.", "r²SCAN puts Cu's and Ag's filled d levels too high, so such a compound's gap is typically 0.6 to 1.1 eV too narrow, and can close.", "With spin–orbit coupling a gap in r²SCAN is usually too narrow, so it needn't be nearer the real one than the gap without."], "caution": "Some of these results are doubtful; see the notes after them.", "structure": {"origin_choice": 2, "cell": {"a": 4.04, "c": 10.012}, "sites": [["Ag", "2a", 0.75, 0.25, 0], ["Y", "2c", 0.25, 0.25, 0.3954], ["O", "2b", 0.75, 0.25, 0.5], ["Te", "2c", 0.25, 0.25, 0.7903]], "relaxed_in": "r²SCAN", "starting_structure": "a calculated one from the Alexandria database"}, "values": {"refractive_index_at_long_wavelengths": 2.78, "electronic_permittivity": 7.71, "refractive_index_at_589_nm": 3.11, "birefringence_at_long_wavelengths": 0.084, "birefringence_at_589_nm": 0.003, "abbe_number": null, "onset_of_direct_absorption_at_1_per_μm_eV": 2.23, "onset_above_band_gap_eV": 0.13, "onset_of_direct_absorption_at_10_per_μm_eV": 2.66, "direct_absorption_at_589_nm_per_μm": 0, "efficiency_of_an_ideal_solar_cell_0.5_μm_thick_by_direct_absorption_percent": 16.4}, "ground_state": {"method": "r²SCAN", "program": "dft", "energy_above_hull_meV_per_atom": 36, "magnetic_order": "none"}, "notes_on_the_results": {"notes": ["Every transition is moved up by 0.34 eV, which makes the least direct gap 2.17 eV, as in HSE06. The band gap in HSE06 is 2.10 eV, and without phonons nothing is absorbed between the two.", "The transition across r²SCAN's least direct gap, at Γ, is allowed: its Kane energy 2|p|²/m is 3.92 eV, as a mean over polarisations (5.9 across c and 0.00 along c). That is summed over the 2 transitions within about 0.03 eV of the lowest.", "Some polarisation reaches 1 per μm at 2.20 eV, and at 2.84 eV all of them do, a spread of 0.64 eV. By axis, it is first reached at 2.20 eV across c and 2.84 eV along c.", "Up to 9 eV, the mean ε₂, smoothed, has peaks of 3.1 at 2.8 eV, 18 at 4.4 eV and 5.9 at 7.9 eV.", "The mean index rises by 0.3543 from 656 to 486 nm, for an Abbe number of 6.0, which doesn't count, since the crystal absorbs at or near those wavelengths.", "Sunlight (AM1.5G) offers 12.5 mA/cm² above the band gap of 2.10 eV, of which a film 500 nm thick on a mirror, with no reflection at its front, absorbs 10.0 by direct transitions. With only the radiative loss of a perfect absorber with that gap, a film's efficiency would be 16.4%.", "Spin–orbit coupling, which is left out, narrows the least direct gap by 0.25 eV, and may move the onsets by as much. The absorption at 589 nm could then be much stronger."]}, "run_times": {"this_property": ["HSE06 single point with band energies (8 atoms, 64 k-points, bands at 2 k-points): 20 s on 16 vCPUs (AMD EPYC).", "r²SCAN single point with independent-particle optics, 2 runs (8 atoms, 100 k-points): 8 s (1 k-point for the optics, 24 empty bands) and 92 s (42 empty bands) on 4 vCPUs (AMD EPYC).", "Together these used 12 vCPU-minutes."]}}